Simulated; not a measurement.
{"property": "binding energies and charge levels of a defect pair", "host": "monoclinic HfO₂", "formula": "HfO2", "space_group": "P2_1/c", "defect": "Ti on a site of Hf next to Y on a site of Hf", "symbol": "Ti_Hf–Y_Hf", "method": "The defects' values and the gaps are calculated by DFT, and not measured. The main ones are the hybrid HSE06's, with PBE0's and r²SCAN's beside them where those were obtained. The program is the DFT code, a plane-wave PAW code, at 420 eV, with one mean-value k-point in each supercell. In every functional the cell is held at r²SCAN's lattice, and the host's sites and the distances between them are r²SCAN's. At each charge r²SCAN relaxed many starts in the small cell (sites, bonds made or broken, spins and random moves), and the best of those in the main cell. HSE06 then relaxed the best few at the charges that might be stable, with further starts where a carrier might settle on one atom. PBE0, whose gap is wider, relaxed HSE06's lowest states again. Charged cells have Kumagai and Oba's correction (Phys. Rev. B 89, 195205), by our own code, with the static permittivity. Band edges are the perfect crystal's in the same functional, a hybrid's from a coarse mesh plus r²SCAN's change to a fine one, and they aren't shifted to the measured gap. As a check of the size, r²SCAN's lowest structures were relaxed again in the large cell. There is no spin–orbit coupling, dispersion term or vibrational energy. Each run's spin is collinear and fixed. Open shells with no net spin were tried only on dangling bonds in a covalent crystal, or where some moments had turned over by themselves. Holes on separate anions were mostly tried only with parallel spins, so their net spin is undecided.", "known_error": "Against 60 measured levels of pairs, most of them in Si and none a deep one in an oxide, this method's HSE06 missed by 0.09 eV on average and by at most 0.42, so close levels or spins may be in the wrong order, and 14 of the 60 came out metastable or at or beyond a band's edge. Against 18 measured binding energies HSE06 missed by 0.21 eV on average and by at most 0.74, nearly always binding too strongly. Other functionals' values weren't checked against measurements. Levels in wide-gap oxides and nitrides are probably less sure, since they move with the share of exact exchange. The large cell moved about 95% of r²SCAN's levels and bindings by 0.09 eV or less, though it tends to move a layered host's further. Searching 61 defects again, with three times the random moves, found a lower state in HSE06 for 5 of them, by 0.2 to 0.5 eV, and at 7 of 183 stable charges.", "definitions": "The two parts are nearest neighbours of their kinds of site, and an interstitial lies beside its partner or on an atom beside it. A binding energy is the separate parts' energy less the pair's, so it's positive where they attract. At a fixed charge the parts share it in the cheapest way that their counted states allow, which may leave a hole (h⁺) or an electron (e⁻) to the crystal. At a given Fermi level each has its own stable charge, and electrons come and go at that level. A neutral defect is the lowest of its neutral state and its charged ones with their carriers given to the crystal, at the band's edge or self-trapped. Each charge has the lowest sites, shape and spin that were found for it, so a level may join states on unlike sites. Levels are thermodynamic. Stable charges, structures and unlabelled values are HSE06's. A level at or just beyond an edge is of a localised state, and may lie inside the real gap, above all where HSE06's is too narrow. Another functional's values are for the same charges, from its own valence band, and may lie outside its own gap. They're left out where no such state was obtained in it, or its lowest isn't counted. A state isn't counted if a carrier has over 30% of its weight spread on the far half of the atoms, so shallow, hydrogen-like levels are missing, and such a donor or acceptor shows as charged across the gap. Nor is one in which the host breaks down at an extreme charge, by joining its anions with more holes than the parts bring or by further atoms leaving their sites, though most that have a milder charge's shape do count, as do most pairs with v_O at +2. Such states weren't searched in full. A state's energy is its cell's less the perfect cell's, with its electrons exchanged at the valence band's top and no reservoir for its atoms. Its nearest atoms are in Å from its middle. An atom's moment is the spin in its share of the cell, which can be a neighbour's dangling bond's. A small v is a vacancy.", "notes_with_values_in_HSE06_unless_they_name_another_method": ["Some of these results are doubtful; see the notes after them."], "band_gap_eV": {"HSE06": 5.69, "PBE0": 6.45, "r2SCAN": 4.59}, "binding_energies": {"at_fixed_charge": [{"reaction": "Ti_Hf(+1) + Y_Hf(0) → Ti_Hf–Y_Hf(+1)", "binding_eV": {"HSE06": 0.33, "PBE0": 0.33}}, {"reaction": "Ti_Hf(0) + Y_Hf(0) → Ti_Hf–Y_Hf(0)", "binding_eV": {"HSE06": 0.38, "PBE0": 0.38}}, {"reaction": "Ti_Hf(0) + Y_Hf(-1) → Ti_Hf–Y_Hf(-1)", "binding_eV": {"HSE06": 0.19, "PBE0": 0.19, "r2SCAN": 0.16, "r2SCAN_in_the_large_cell": 0.16}}, {"reaction": "Ti_Hf(-1) + Y_Hf(-1) → Ti_Hf–Y_Hf(-2)", "binding_eV": {"HSE06": -0.14, "PBE0": -0.14, "r2SCAN": -0.13, "r2SCAN_in_the_large_cell": -0.15}}, {"reaction": "Ti_Hf(-2) + Y_Hf(-1) → Ti_Hf–Y_Hf(-3)", "binding_eV": {"HSE06": -0.37, "PBE0": -0.37, "r2SCAN": -0.35, "r2SCAN_in_the_large_cell": -0.36}}], "by_fermi_level_in_HSE06": [{"fermi_level": "the host's own trapped hole's", "reaction": "Ti_Hf(+1) + Y_Hf(+1) + e⁻ → Ti_Hf–Y_Hf(+1)", "binding_eV": {"HSE06": 0.18}}, {"fermi_level": "mid-gap", "reaction": "Ti_Hf(0) + Y_Hf(-1) → Ti_Hf–Y_Hf(-1)", "binding_eV": {"HSE06": 0.19}}, {"fermi_level": "the conduction band's bottom", "reaction": "Ti_Hf(-2) + Y_Hf(-1) → Ti_Hf–Y_Hf(-3)", "binding_eV": {"HSE06": -0.37}}], "between_neutral_defects_in_HSE06": {"binding_eV": {"HSE06": 0.38}, "with_their_carriers_in_the_crystal": []}, "further_apart_in_r2SCAN": {"charge": -1, "about": "Some pairings beyond nearest neighbours, on the nearest pair's kinds of site, each relaxed once at its spin, with no search. A negative energy means that it's bound more strongly.", "pairings": [{"sites_apart_Å": 4.54, "energy_above_the_nearest_pair_eV": {"r2SCAN": 0.15}}]}}, "stable_charges_in_HSE06": [1, 0, -1, -2, -3], "charge_transition_levels": [{"transition": "(+1/0)", "above_valence_band_eV": {"HSE06": 0.25, "PBE0": 0.64}, "below_conduction_band_in_HSE06_eV": 5.43}, {"transition": "(0/-1)", "above_valence_band_eV": {"HSE06": 0.66, "PBE0": 1.04, "r2SCAN": 0.05, "r2SCAN_in_the_large_cell": 0.07}, "below_conduction_band_in_HSE06_eV": 5.02}, {"transition": "(-1/-2)", "above_valence_band_eV": {"HSE06": 4.06, "PBE0": 4.44, "r2SCAN": 3.63, "r2SCAN_in_the_large_cell": 3.64}, "below_conduction_band_in_HSE06_eV": 1.63}, {"transition": "(-2/-3)", "above_valence_band_eV": {"HSE06": 5.54, "PBE0": 5.94, "r2SCAN": 4.67, "r2SCAN_in_the_large_cell": 4.66}, "below_conduction_band_in_HSE06_eV": 0.15}], "parts_alone": {"Ti_Hf": {"stable_charges_in_HSE06": [1, 0, -1, -2], "charge_transition_levels": [{"transition": "(+1/0)", "above_valence_band_eV": {"HSE06": 0.31, "PBE0": 0.69}, "below_conduction_band_in_HSE06_eV": 5.38}, {"transition": "(0/-1)", "above_valence_band_eV": {"HSE06": 3.74, "PBE0": 4.12, "r2SCAN": 3.33, "r2SCAN_in_the_large_cell": 3.33}, "below_conduction_band_in_HSE06_eV": 1.95}, {"transition": "(-1/-2)", "above_valence_band_eV": {"HSE06": 5.31, "PBE0": 5.71, "r2SCAN": 4.45, "r2SCAN_in_the_large_cell": 4.45}, "below_conduction_band_in_HSE06_eV": 0.38}]}, "Y_Hf": {"stable_charges_in_HSE06": [1, 0, -1], "charge_transition_levels": [{"transition": "(+1/0)", "above_valence_band_eV": {"HSE06": 0.25, "PBE0": 0.63}, "below_conduction_band_in_HSE06_eV": 5.44}, {"transition": "(0/-1)", "above_valence_band_eV": {"HSE06": 0.47, "PBE0": 0.85}, "below_conduction_band_in_HSE06_eV": 5.22}]}}, "states": [{"method": "HSE06", "charge": 1, "stable_for_fermi_levels_eV": [0.0, 0.25], "net_spin_μB": 2, "structure": "One Ti lies on a 7-fold site of Hf, with 6 O at 1.83 to 2.17 Å. One Y lies on a 7-fold site of Hf, with 7 O at 2.19 to 2.45 Å. Those two atoms are 3.86 Å apart. Its largest moments, in μB, are 0.77 on O, 0.66 on O and 0.27 on O.", "energy_eV": {"HSE06": 25097.529}, "of_which_Kumagai_Oba_correction_eV": -0.112, "nearest_atoms": ["Ti 1.39 -1.30 -0.32", "Y -1.39 1.30 0.32", "O -0.19 -2.23 -0.42", "O 0.75 0.15 0.68", "O 0.72 -0.52 -1.98", "O 2.54 -2.68 -1.33", "O 2.15 -2.46 1.23", "O 3.01 -0.06 -1.06", "O -2.11 -0.14 -1.16", "O -0.55 2.17 2.18", "O -0.06 2.90 -0.52", "O -2.55 -0.18 1.55", "O -2.99 2.57 1.34", "O -2.51 2.51 -1.35", "O 2.78 0.07 1.69"], "next_state_found": {"method": "HSE06", "higher_by_eV": {"HSE06": 0.07}, "net_spin_μB": 2, "structure": "One Ti lies on a 7-fold site of Hf, with 7 O at 1.86 to 2.33 Å. One Y lies on a 7-fold site of Hf, with 7 O at 2.13 to 2.37 Å. Those two atoms are 3.50 Å apart. Its largest moments, in μB, are 0.82 on O, 0.53 on O, 0.43 on O and 0.11 on O."}}, {"method": "HSE06", "charge": 0, "stable_for_fermi_levels_eV": [0.25, 0.66], "net_spin_μB": 1, "structure": "One Ti lies on a 7-fold site of Hf, with 6 O at 1.84 to 2.15 Å. One Y lies on a 7-fold site of Hf, with 7 O at 2.14 to 2.46 Å. Those two atoms are 3.88 Å apart. Its largest moments, in μB, are 0.65 on O and 0.28 on O.", "energy_eV": {"HSE06": 25097.782}, "of_which_Kumagai_Oba_correction_eV": 0, "nearest_atoms": ["Ti 1.37 -1.34 -0.31", "Y -1.37 1.34 0.31", "O -0.21 -2.26 -0.41", "O 0.73 0.11 0.69", "O 0.69 -0.55 -1.97", "O 2.50 -2.73 -1.32", "O 2.12 -2.50 1.24", "O -0.20 2.97 -0.45", "O 2.98 -0.12 -1.05", "O -2.13 -0.16 -1.16", "O -0.63 2.06 2.28", "O -3.03 2.55 1.35", "O -2.57 -0.21 1.55", "O -2.59 2.47 -1.35", "O 2.75 0.03 1.70"], "next_state_found": {"method": "HSE06", "higher_by_eV": {"HSE06": 0.13}, "net_spin_μB": 1, "structure": "One Ti lies on a 7-fold site of Hf, with 7 O at 1.83 to 2.45 Å. One Y lies on a 7-fold site of Hf, with 7 O at 2.14 to 2.36 Å. Those two atoms are 3.29 Å apart. Its largest moments, in μB, are 0.49 on O and 0.48 on O."}}, {"method": "HSE06", "charge": -1, "stable_for_fermi_levels_eV": [0.66, 4.06], "net_spin_μB": 0, "structure": "One Ti lies on a 7-fold site of Hf, with 7 O at 1.80 to 2.49 Å. One Y lies on a 7-fold site of Hf, with 7 O at 2.16 to 2.35 Å. Those two atoms are 3.80 Å apart.", "energy_eV": {"HSE06": 25098.445}, "of_which_Kumagai_Oba_correction_eV": 0.287, "nearest_atoms": ["Ti 1.39 -1.27 -0.23", "Y -1.39 1.27 0.23", "O 0.48 0.07 0.55", "O -0.17 -2.35 -0.47", "O 0.74 -0.63 -2.02", "O 2.10 -2.64 1.16", "O 2.98 -0.20 -1.11", "O -0.20 2.91 -0.52", "O -2.12 -0.24 -1.23", "O -0.60 1.99 2.20", "O 2.57 -2.84 -1.41", "O -3.04 2.48 1.28", "O -2.57 -0.30 1.48", "O -2.59 2.40 -1.44", "O 2.73 -0.15 1.54"], "next_state_found": {"method": "HSE06", "higher_by_eV": {"HSE06": 0.08}, "net_spin_μB": 0, "structure": "One Ti lies on a 7-fold site of Hf, with 7 O at 1.84 to 2.36 Å. One Y lies on a 7-fold site of Hf, with 7 O at 2.16 to 2.36 Å. Those two atoms are 3.21 Å apart."}}, {"method": "HSE06", "charge": -2, "stable_for_fermi_levels_eV": [4.06, 5.54], "net_spin_μB": 1, "structure": "One Ti lies on a 7-fold site of Hf, with 7 O at 1.93 to 2.43 Å. One Y lies on a 7-fold site of Hf, with 7 O at 2.16 to 2.37 Å. Those two atoms are 3.83 Å apart. Its largest moments, in μB, are 0.90 on Ti.", "energy_eV": {"HSE06": 25102.504}, "of_which_Kumagai_Oba_correction_eV": 0.763, "nearest_atoms": ["Ti 1.41 -1.27 -0.23", "Y -1.41 1.27 0.23", "O 0.44 0.20 0.56", "O -0.26 -2.39 -0.49", "O 0.68 -0.60 -2.08", "O -0.26 2.95 -0.50", "O 3.01 -0.15 -1.18", "O 2.08 -2.74 1.24", "O -2.18 -0.23 -1.24", "O -0.66 2.00 2.23", "O 2.54 -2.84 -1.40", "O -3.09 2.49 1.29", "O -2.62 -0.30 1.48", "O -2.63 2.41 -1.45", "O 2.70 -0.18 1.51"], "next_state_found": {"method": "HSE06", "higher_by_eV": {"HSE06": 0.03}, "net_spin_μB": 1, "structure": "One Ti lies on a 7-fold site of Hf, with 7 O at 2.03 to 2.35 Å. One Y lies on a 7-fold site of Hf, with 7 O at 2.16 to 2.36 Å. Those two atoms are 4.02 Å apart. Its largest moments, in μB, are 0.89 on Ti."}}, {"method": "HSE06", "charge": -3, "stable_for_fermi_levels_eV": [5.54, 5.69], "net_spin_μB": 2, "structure": "One Y lies on a 7-fold site of Hf, with 7 O at 2.16 to 2.35 Å. One Ti lies on a 7-fold site of Hf, with 7 O at 2.14 to 2.31 Å. Those two atoms are 3.97 Å apart. Its largest moments, in μB, are 1.60 on Ti.", "energy_eV": {"HSE06": 25108.041}, "of_which_Kumagai_Oba_correction_eV": 1.424, "nearest_atoms": ["Y -0.19 1.50 1.28", "Ti 0.19 -1.50 -1.28", "O 1.45 -3.04 -2.05", "O 2.00 -0.38 -1.01", "O 1.65 0.42 1.65", "O 1.02 3.14 0.55", "O 0.99 -2.17 0.62", "O -0.96 0.04 -0.16", "O -0.43 0.05 -2.80", "O -1.46 -2.66 -0.24", "O 0.60 2.21 3.31", "O -1.82 2.71 2.35", "O -0.96 -2.57 -2.98", "O -1.34 -0.08 2.55", "O -1.37 2.65 -0.40"], "next_state_found": {"method": "HSE06", "higher_by_eV": {"HSE06": 0.11}, "net_spin_μB": 2, "structure": "One Ti lies on a 7-fold site of Hf, with 7 O at 2.06 to 2.34 Å. One Y lies on a 7-fold site of Hf, with 7 O at 2.12 to 2.36 Å. Those two atoms are 3.96 Å apart. Its largest moments, in μB, are 1.58 on Ti."}}], "search": {"charges_tried": [-5, -4, -3, -2, -1, 0, 1, 2], "r2SCAN_relaxations_in_the_small_cell": 376, "r2SCAN_relaxations_in_the_main_cell": 40, "HSE06_relaxations": 34}, "host_crystal": {"lattice": "relaxed in r²SCAN", "primitive_cell_Å": ["5.1140 0.0000 -0.0063", "0.0000 5.1815 0.0000", "-0.8642 0.0000 5.2243"], "atoms_Å": ["Hf 0.8923 0.2168 1.5230", "Hf 3.3574 4.9648 3.6950", "Hf 3.7896 2.8075 1.0828", "Hf 0.4602 2.3740 4.1351", "O -0.1845 3.8465 2.7241", "O 4.4343 1.3350 2.4938", "O 4.0022 1.2557 5.1060", "O 0.2476 3.9258 0.1120", "O 1.6318 0.8613 3.4243", "O 2.6180 4.3202 1.7937", "O 2.1859 3.4521 4.4058", "O 2.0639 1.7294 0.8121"], "static_permittivity_in_r2SCAN_xx_yy_zz": [19.8, 18.3, 15.0], "supercells": {"small": {"atoms": 96, "nearest_image_Å": 10.6}, "main": {"atoms": 144, "nearest_image_Å": 12.4, "matrix": [[-1, 2, -1], [1, 2, 1], [2, -1, -1]], "k_point": [0.23, -0.23, -0.208]}, "large": {"atoms": 288, "nearest_image_Å": 15.9}}}, "notes_on_the_results": {"notes_with_values_in_HSE06_unless_they_name_another_method": ["Ti_Hf–Y_Hf(+1) has a state in which atoms of the host have joined or left their sites to take the further holes, which isn't counted. It would lie under the less positive charges for a Fermi level below 0.77 eV. The state that is given lies 0.63 eV above it.", "Y_Hf(+1) has a state in which atoms of the host have joined or left their sites to take the further holes, which isn't counted. It would lie under the less positive charges for a Fermi level below 0.79 eV. The state that is given lies 0.87 eV above it.", "Y_Hf(+2) has a state in which atoms of the host have joined or left their sites to take the further holes, which isn't counted. It would lie under the less positive charges for a Fermi level below 0.56 eV.", "In HSE06 the host traps a hole by itself, 0.10 eV from the band's edge, so a further one that a defect holds no more than 0.05 eV deeper isn't counted."]}, "run_times": ["search of many r²SCAN relaxations, four at a time, in the small cell, 10 runs (96 atoms): 1,407 to 5,785 s each on 16 vCPUs (AMD EPYC).", "r²SCAN relaxation, in the main cell, 42 runs: 79 to 1,008 s each on 8 vCPUs (AMD EPYC, Intel Xeon).", "HSE06 band edges, in the primitive cell (12 atoms): 17 s on 32 vCPUs (AMD EPYC).", "r²SCAN band edges, in the primitive cell, 2 runs (12 atoms): 8 to 42 s each on 32 vCPUs (AMD EPYC).", "HSE06 relaxation, in the main cell, 35 runs: 7 to 32 s each on one H100.", "r²SCAN relaxation, in the large cell: 94 s on 32 vCPUs (AMD EPYC).", "r²SCAN relaxation, in the large cell, 4 runs: 7 to 13 s each on one H100.", "PBE0 relaxation, in the main cell, 7 runs: 6 to 37 s each on one H100.", "PBE0 band edges, in the primitive cell (12 atoms): 15 s on 32 vCPUs (AMD EPYC)."]}